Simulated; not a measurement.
{"film": "amorphous In–Zn oxide (In:Zn = 1:2)", "defect": "one N in place of an O", "series": "N atoms in place of O in amorphous In–Zn oxide (In:Zn = 1:2), from site to site", "method": "Plane-wave PAW DFT in our DFT code, at the one k-point (¼, ¼, ¼) and at the film's own fixed lattice. r²SCAN found the structures, with the middle of a smooth cutoff at 330 eV in the searches and then at 540 eV. HSE06, DD-PBE0 and HISS are single points at those structures, at 510 eV. DD-PBE0 has 1/ε∞ = 0.249 of exact exchange, by the film's calculated ε∞, and HISS is a double range-separated hybrid. An even number of electrons was relaxed without spin, and then tested for a lower magnetic state in r²SCAN, but not in the hybrids. \"HSE06, relaxed\" is no single point, but has each structure converged again in HSE06. At each charge DFT relaxed starting structures about the site. Where a first round of those gave a form of the wanted sort, with an even number of electrons, a learned potential proposed more. The lowest form of that sort was taken, which needn't be the lowest in the cell. Where hops were searched, it then settled, step by step, into any lower minimum that it reaches with its charge kept, either over less than 0.2 eV or, if that minimum is no hop away, by a way no higher than its lowest hop. The film wasn't annealed about it. At −1 it's the ion N³⁻ at the chosen O's site, or within 2.5 Å of it. At 0 that N has one hole, and at +1 it's bonded to a neighbouring O, wherever the two then lie. A lone N with two holes, or one that is bonded to several O, wasn't searched. A single hole counts as trapped if two atoms have at least 0.45 of its spin in r²SCAN, by Hirshfeld's moments. r²SCAN tends to spread a hole, and to distort the film too little about it. It may find none where a hybrid would, and the hybrids' single points may bind one too weakly. That, or a missed form, would make the correlation energy U too low. A formation energy has the Fermi level at the same method's conduction edge, counts N from ½N₂ and O from ½O₂ at rest, and has Kumagai and Oba's correction for a charge's images. A level (q/q′) is the Fermi level at which those charges' lowest forms tie. Unless they say otherwise, levels are counted from the same method's conduction edge in the perfect cell, with its atoms at rest, so a positive one is in the band. The valence edge is that cell's highest filled level, and a level under it means that the holes would rather be in the band. Two charges' forms may lie at different places, and what is calculated from both then includes the energy of that move. The edges are from a 2×2×2 mesh through Γ. Electrons that spread over more than a quarter of the atoms are the band's, and give no value. Atoms' charges and spins, lengths and harmonic wavenumbers are r²SCAN's, the last with all but the defect's own atoms held. A free energy adds the ideal gases, those atoms' modes and an O₂'s spin states, less the chosen O's three modes for each O of the film that those atoms include or replace, and no other change in the film's vibrations or edges. To see whether the glass itself had relaxed, each of r²SCAN's forms was undone and relaxed, which can miss a gain. A form one hop away wasn't, and may include one. It's the end of a hop that was recorded, and others may end lower. In, Ga and Zn count as bonded to O, F or N within 2.65, 2.35 and 2.5 Å, and to Cl within 0.35 more. Two anions are bonded within 2.1 Å, or 2.3 with Cl. A metal's count of O leaves out an added O₂. Its bond to O is broken or made if it passes that length by 0.15 Å on both sides. Coordinates are in Å from the middle of the defect's anions, or from the O that has most of a lone hole, as are a form's distances to the chosen site and to other forms. The film's change leaves out any atom that is added or taken out, with its bonds.", "film's_making": "The film is modelled by 7 cubic, periodic and stoichiometric cells of 156 atoms, with no surface and no hydrogen of their own. A learned potential cooled each from a melt, at 10 K/ps from 1,900 to 700 K, at no pressure. 1 more of this film's cells was dropped for beginning to crystallise. r²SCAN relaxed the cells to zero pressure, though a cube keeps a shear stress of about 1 GPa, and aged them: it put a vacancy (neutral, and +2) or a proton at each O, or a hydride beside each metal atom, relaxed, undid that and relaxed again, and kept any form that was over 0.04 eV lower with no O–O or metal–metal bond. A wider search can still find lower ones. A sputtered or ALD film isn't made so, and its structure may differ.", "known_errors": "At 30 sites of ten such defects in three compositions, r²SCAN's search was repeated with up to twice the starts and other random shakes. Of their 55 forms, 51 kept their energy within 0.05 eV. The other four differed by 0.3 to 0.5 eV (20 to 35% of r²SCAN's mean gap), two each way, so a search can miss a lower form. In cells four times as large, relaxed again in r²SCAN at the lower cutoff and with no new search, 55 formation energies moved by 0.13 eV, and 39 levels by 0.12 (root mean squares; both about 9% of that gap). Those of charged added O, of two holes and of two trapped electrons moved by up to 0.5. At the same structures, 16 r²SCAN levels differed in VASP by 0.04 eV, and 47 formation energies by 0.08 (root mean squares; 3 and 6% of that gap). From each method's conduction edge, 27 two-electron levels of added O, and of N, F or Cl in an O's place, lay on average 0.60 eV higher in r²SCAN than in the RPA with G₀W₀'s edge, and 0.42 higher in HSE06 (20 and 14% of G₀W₀'s gap). DD-PBE0's and HISS's differed from the RPA's by 2 and 4% of it (root mean squares).", "lab_check": "No energy or level of this defect in an amorphous film was compared with a measurement, so those and their trends with composition are unchecked. In crystals, the enthalpies of making Zn₃N₂, GaN and InN from their metals' oxides and N₂, with O₂ given off, were compared with measured ones, at 298 K and with r²SCAN's harmonic modes. HSE06's were 8% too low (0.39 eV for each N; a root mean square), which misses our bar of 0.2 eV, DD-PBE0's 8%, r²SCAN's 6% and HISS's 3%. HSE06's changes between metals were off by 22% of the measured changes, within our bar of 50%. In crystalline ZnO, the (0/−1) level's depth under the conduction edge was compared with a measured optical threshold. HSE06's was 45% too shallow (0.95 eV), which misses our bar of 0.3 eV, r²SCAN's 72%, DD-PBE0's 30% and HISS's 27%, though a threshold can overstate a level's depth. There HSE06 puts most of the neutral form's hole on N, as is observed. The level's change between oxides is unchecked. HSE06's gap of amorphous InGaZnO₄ is 21% under measured ones, and DD-PBE0's and HISS's are 8 to 9% over.", "cell": {"atoms": "In24 Zn48 O84", "side_Å": 12.44, "film's_density_g/cm³": 6.17}, "site": "cell 7, site 103 (In2Zn2), an O that was chosen at random, apart from its cell's others, though its defect then led to a lower form of the cell", "that_O_in_the_perfect_film": {"its_metals_(and_how_many_O_each_has)": "Zn at 1.94 Å (4 O), In at 2.17 Å (6 O), In at 2.17 Å (6 O), Zn at 2.32 Å (5 O)", "Bader_charge_e": -1.3, "electron's_potential_energy_over_the_mean_at_O_eV": 0.67, "atoms_within_3.5_Å_of_it_xyz": "O 0.00 0.00 0.00; Zn 1.37 -1.18 0.72; In -0.09 2.08 0.58; In -0.51 0.39 -2.07; Zn -0.69 -0.66 2.11; O -0.17 1.25 2.56; O 0.10 2.45 -1.53; O 2.04 2.06 0.36; O 0.12 -2.41 1.64; O -2.51 0.63 -1.43; O -2.56 -0.85 1.62; O 2.43 -2.09 -0.57; Zn 2.07 1.91 -1.75; O 1.61 0.21 -2.90; O 2.71 -0.33 1.95; O -2.06 2.55 1.05; O -0.68 -1.49 -3.06; Zn 1.72 1.16 2.80"}, "cell's_gap_eV": {"r²SCAN": 1.02, "HSE06": 2.1, "DD-PBE0": 2.77, "HISS": 3.0, "HSE06, relaxed": 2.13}, "calculated_static_permittivity_in_the_correction": 14.1, "charges": [{"charge": "+1", "starting_structures": "34, of which 2 shared their charge with a band, or had no bond to hold it", "it_is": "N bonded to an O", "bonds": ["O–N at 1.565 Å"], "its_anions": [{"atom": "O", "its_metals_(and_how_many_O_each_has)": "Zn at 2.05 Å (4 O), In at 2.10 Å (5 O), Zn at 2.10 Å (5 O), Zn at 2.43 Å (4 O)", "Bader_charge_e": -0.93}, {"atom": "N", "its_metals_(and_how_many_O_each_has)": "Zn at 1.96 Å (4 O), In at 2.17 Å (5 O), In at 2.35 Å (5 O)", "Bader_charge_e": -0.89}], "from_the_chosen_site_Å": 0.71, "film's_change": {"furthest_move": "O by 1.92 Å", "move_over_0.5_Å": "16 O, 8 Zn and 5 In", "bonds_broken": "8 In–O and 14 Zn–O", "bonds_made": "6 In–O and 13 Zn–O"}, "atoms_within_3.5_Å_xyz": "O 0.13 0.43 0.64; N -0.13 -0.43 -0.64; Zn 1.42 -1.50 -0.11; Zn -0.57 -1.15 1.75; In -0.52 2.36 0.14; In 0.20 0.41 -2.62; Zn 1.94 0.87 1.63; In -2.47 -0.63 -0.85; O 0.32 -2.70 1.04; O -2.44 -0.98 1.30; O 0.18 2.38 -1.77; O 2.58 1.79 -0.32; O -2.61 1.85 -0.22; O 2.96 -0.74 1.06; O -1.24 1.96 2.27; Zn -2.78 0.92 1.68", "its_own_atoms'_wavenumbers_cm⁻¹": [723, 563, 497, 448, 361, 272], "highest_filled_Kohn–Sham_level,_where_it's_over_the_valence_edge_and_lies_at_the_defect,_from_the_conduction_edge_eV": {"HISS": -2.85, "HSE06, relaxed": -1.92}, "formation_energy_eV": {"r²SCAN": 5.43, "HSE06": 5.67, "DD-PBE0": 5.99, "HISS": 6.44, "HSE06, relaxed": 5.66}, "of_which_the_images'_correction_in_r²SCAN_eV": 0.12, "to_add_for_a_free_energy_eV": {"against": "1 bar of N₂ and 0.2 bar of O₂"}}, {"charge": "0", "starting_structures": "16, of which 2 shared their charge with a band, or had no bond to hold it", "its_anions": [{"atom": "N", "its_metals_(and_how_many_O_each_has)": "Zn at 1.95 Å (3 O), In at 2.19 Å (5 O), In at 2.21 Å (5 O), Zn at 2.41 Å (4 O)", "Bader_charge_e": -1.15, "spin": 0.78}], "atoms_with_at_least_0.1_of_the_hole's_spin": [{"atom": "N", "its_metals_(and_how_many_O_each_has)": "Zn at 1.95 Å (3 O), In at 2.19 Å (5 O), In at 2.21 Å (5 O), Zn at 2.41 Å (4 O)", "Bader_charge_e": -1.15, "spin": 0.78, "is_the_defect's_own_atom": true}], "from_the_chosen_site_Å": 0.09, "film's_change": {"furthest_move": "In by 0.07 Å"}, "atoms_within_3.5_Å_xyz": "N 0.00 0.00 0.00; Zn 1.28 -1.26 0.76; In -0.59 0.39 -2.07; In -0.20 2.11 0.63; Zn -0.73 -0.68 2.19; O 1.95 2.00 0.39; O 0.03 2.47 -1.51; O -0.27 1.25 2.63; O 0.03 -2.47 1.71; O -2.60 0.60 -1.41; O -2.59 -0.88 1.63; Zn 1.99 1.87 -1.72; O 2.37 -2.14 -0.53; O 1.54 0.18 -2.90; O 2.64 -0.38 1.98; Zn 1.63 1.12 2.81; O -0.77 -1.51 -3.06", "formation_energy_eV": {"r²SCAN": 4.61, "HSE06": 4.68, "DD-PBE0": 4.68, "HISS": 4.76, "HSE06, relaxed": 4.67}}, {"charge": "−1", "starting_structures": "26", "it_is": "a nitride ion", "its_anions": [{"atom": "N", "its_metals_(and_how_many_O_each_has)": "Zn at 1.93 Å (3 O), In at 2.14 Å (5 O), In at 2.18 Å (4 O), In at 2.20 Å (5 O)", "Bader_charge_e": -1.55}], "from_the_chosen_site_Å": 0.47, "film's_change": {"furthest_move": "O by 1.25 Å", "move_over_0.5_Å": "6 O, 6 Zn and 4 In", "bonds_broken": "6 In–O and 8 Zn–O", "bonds_made": "3 In–O and 9 Zn–O"}, "atoms_within_3.5_Å_xyz": "N 0.00 0.00 0.00; Zn 1.53 -1.03 0.55; In 0.24 0.46 -2.08; In -2.11 -0.50 -0.14; In 0.12 2.08 0.68; Zn -0.20 -0.73 2.41; O 0.62 2.54 -1.35; O 0.21 1.25 2.68; O 0.54 -2.42 1.67; O -2.12 0.29 -2.13; O -2.03 2.18 0.80; O -2.10 -0.84 2.09; O 2.49 1.97 0.55; O -1.92 -2.55 -0.75; O 2.73 -2.04 -0.54", "its_own_atoms'_wavenumbers_cm⁻¹": [618, 514, 485], "highest_filled_Kohn–Sham_level,_where_it's_over_the_valence_edge_and_lies_at_the_defect,_from_the_conduction_edge_eV": {"r²SCAN": -0.65, "HSE06": -1.58, "DD-PBE0": -2.26, "HISS": -2.38, "HSE06, relaxed": -1.62}, "formation_energy_eV": {"r²SCAN": 4.47, "HSE06": 4.34, "DD-PBE0": 4.05, "HISS": 4.31, "HSE06, relaxed": 4.31}, "of_which_the_images'_correction_in_r²SCAN_eV": 0.04, "to_add_for_a_free_energy_eV": {"against": "1 bar of N₂ and 0.2 bar of O₂"}}], "between_the_charges'_forms_in_r²SCAN_Å": {"+1 and 0": 0.8, "+1 and −1": 0.7, "0 and −1": 0.6}, "levels_from_the_conduction_edge_eV": {"(+1/−1)": {"r²SCAN": -0.48, "HSE06": -0.67, "DD-PBE0": -0.97, "HISS": -1.07, "HSE06, relaxed": -0.68}, "(+1/0)": {"r²SCAN": -0.82, "HSE06": -0.99, "DD-PBE0": -1.3, "HISS": -1.68, "HSE06, relaxed": -0.99}, "(0/−1)": {"r²SCAN": -0.14, "HSE06": -0.34, "DD-PBE0": -0.63, "HISS": -0.45, "HSE06, relaxed": -0.37}}, "those_levels_over_the_valence_edge_eV": {"(+1/−1)": {"r²SCAN": 0.54, "HSE06": 1.43, "DD-PBE0": 1.81, "HISS": 1.93, "HSE06, relaxed": 1.45}, "(+1/0)": {"r²SCAN": 0.2, "HSE06": 1.1, "DD-PBE0": 1.47, "HISS": 1.32, "HSE06, relaxed": 1.14}, "(0/−1)": {"r²SCAN": 0.88, "HSE06": 1.75, "DD-PBE0": 2.14, "HISS": 2.55, "HSE06, relaxed": 1.77}}, "correlation_energy_U,_the_second_electron's_level_less_the_first's_eV": {"r²SCAN": 0.67, "HSE06": 0.65, "DD-PBE0": 0.67, "HISS": 1.23, "HSE06, relaxed": 0.62}, "stablest_of_these_charges_at_the_conduction_edge,_before_any_hop": {"r²SCAN": "−1", "HSE06": "−1", "DD-PBE0": "−1", "HISS": "−1", "HSE06, relaxed": "−1"}, "those_methods_agree_on_it": true, "notes": ["Adding this defect and undoing it lowered the cell by 0.43 eV in r²SCAN, so the search began again from the lower cell, in which the chosen O may have moved, and all values are counted from that.", "At charge +1, a lower form was kept from the search before that. Its film's change may include the difference between the two cells.", "At charge −1, a lower form was kept from the search before that. Its film's change may include the difference between the two cells.", "At charge +1, the film doesn't go back once the defect is undone, but in r²SCAN stays 0.34 eV over where it began.", "At charge −1, the film doesn't go back once the defect is undone, but in r²SCAN stays 0.26 eV over where it began."], "note_on_the_runs": "A run of rough relaxations has up to four, with the time of all and the steps of the longest.", "run_times": ["rough r²SCAN relaxations of a search, in our DFT code, 123 runs (156 atoms): 48 to 3,565 s each on 4 vCPUs (AMD EPYC, Intel Xeon).", "relaxations with a learned potential, and not DFT, 8 runs (156 atoms): 4 to 7 s each on one shared H100.", "r²SCAN relaxation and single point, in our DFT code, 8 runs (156 atoms): 122 to 958 s each on 8 vCPUs (AMD EPYC, Intel Xeon).", "single points in HSE06, DD-PBE0, HISS, with the search for lower states, in our DFT code, 4 runs (156 atoms): 39 to 128 s each on one H100.", "HSE06 relaxation and single point, in our DFT code, 4 runs (156 atoms): 21 to 41 s each on one H100.", "r²SCAN force constants by finite differences, in our DFT code, 3 runs (156 atoms): 391 to 749 s each on 8 vCPUs (Intel Xeon).", "the molecule N₂ in each method, with its modes, in our DFT code (2 atoms): 270 s on 8 vCPUs (AMD EPYC).", "the molecule O₂ in each method, in our DFT code (2 atoms): 65 s on one H200.", "rough r²SCAN relaxations of a search, in our DFT code (156 atoms): 7 s on one H200.", "single points in r²SCAN, HSE06, DD-PBE0, HISS, with the search for lower states, in our DFT code (156 atoms): 125 s on one H100.", "single points in HSE06, with the search for lower states, in our DFT code (156 atoms): 34 s on one H100.", "r²SCAN relaxation and single point, in our DFT code (156 atoms): 11 s on one H200."]}